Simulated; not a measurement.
{"formula": "YbZn2(PO4)2", "space_group": "P-1", "property": "band gap", "method": {"name": "HSE06, without phonons or spin–orbit coupling", "program": "dft", "known_error": "In our tests on two compounds of divalent ytterbium, HSE06's gap without spin–orbit coupling was 0.3 and 0.85 eV narrower than the measured one."}, "notes": ["HSE06 with spin–orbit coupling isn't set up here for magnets.", "Spin–orbit coupling, which is left out, may change this gap.", "The remaining notes are on the crystal's structure and ground state.", "r²SCAN binds trivalent Yb too weakly, by about 0.6 eV for each Yb atom beyond its usual error, and divalent YbCl₂ by 0.4, in our tests against measurement.", "r²SCAN can give a metal moments that are too large, or that the real one lacks, and can choose the wrong order."], "caution": "Some of these results are doubtful; see the notes after them.", "structure": {"cell": {"a": 4.958, "b": 8.414, "c": 9.045, "alpha": 113.79, "beta": 102.36, "gamma": 94.32}, "sites": [["Yb", "2i", 0.222, 0.2323, 0.0542], ["Zn", "2i", 0.1581, 0.4159, 0.7087], ["Zn", "2i", 0.3866, 0.1134, 0.4162], ["P", "2i", 0.1128, 0.7806, 0.6965], ["P", "2i", 0.3162, 0.7083, 0.1793], ["O", "2i", -0.0106, 0.6143, 0.7088], ["O", "2i", 0.006, 0.3298, 0.8504], ["O", "2i", 0.048, 0.9399, 0.8348], ["O", "2i", 0.054, 0.2227, 0.4736], ["O", "2i", 0.3761, 0.7558, 0.0437], ["O", "2i", 0.4278, 0.7865, 0.7058], ["O", "2i", 0.4402, 0.8682, 0.3549], ["O", "2i", 0.4397, 0.5499, 0.1928]], "relaxed_in": "r²SCAN", "starting_structure": "a guess, made by putting other elements into another crystal's structure, and relaxing or resizing it with learned potentials"}, "values": {"band_gap_eV": 1.03, "gap_type": "direct", "valence_top_at": "Γ", "conduction_bottom_at": "Γ", "least_direct_gap_eV": 1.03, "band_gap_with_spin_orbit_eV": null}, "ground_state": {"method": "r²SCAN", "program": "dft", "energy_above_hull_meV_per_atom": 33, "band_gap_eV": 0.0, "band_gap_with_spin_orbit_eV": 0.0, "magnetic_order": "ferromagnetic", "kind_of_order_is_decided_in_this_method": false}, "notes_on_the_results": {"notes": ["HSE06 loses the moments that r²SCAN has, so its result is for a state without any.", "The structure was relaxed as a metal's, since r²SCAN leaves it no gap.", "The remaining notes are on the crystal's structure and ground state.", "The magnetic order is undecided, since the lowest states are too close to rank with confidence.", "r²SCAN puts ytterbium's filled 4f states too high, which often closes a gap, and then makes its magnetic order unreliable. In that functional the crystal's electrons nearly fill whole bands, so the real one may well be a semiconductor.", "Spin–orbit coupling takes the ground state's density of states at the Fermi level from 0.31 to 0.58 per eV per atom. So large a change may come from a sharp peak, and is then unreliable.", "Spin–orbit coupling takes the ground state's largest spin moment from 0.17 to 0.11 μB.", "Its moment on Yb probably comes from its 4f states lying too high, since divalent Yb has none."]}, "run_times": {"this_property": ["HSE06 single point with band energies, 2 runs (26 atoms, 54 k-points, bands at 7 k-points, spin-polarised): 12 to 16 min each on 32 vCPUs (Intel Xeon)."]}}